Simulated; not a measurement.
{"formula": "LiCaYBr6", "space_group": "P-31c", "property": "refractive index and optical absorption", "method": {"name": "r²SCAN+rVV10 by independent particles, moved to HSE06's gap, without excitons, local fields, phonons or spin–orbit coupling", "program": "dft", "known_error": "In our tests on 54 crystals with direct gaps over 1.2 eV, it missed the refractive index measured below the gap by 3% on average, while Abbe numbers were about a quarter too high, and absorption near the edge was often only half the measured."}, "notes": ["The onsets rest on HSE06's gap, which is too narrow in such halides, and leave out excitons, which lower a real edge and so take back part of that error. In our tests on five, that gap lay from 1.5 eV under the measured edge of absorption to 0.3 above it.", "The remaining notes are on the crystal's structure and ground state.", "The gap of a halide in r²SCAN+rVV10 is typically 25 to 35% too narrow, by our tests."], "values": {"refractive_index_at_long_wavelengths": 1.84, "electronic_permittivity": 3.4, "refractive_index_at_589_nm": 1.88, "refractive_index_at_589_nm_by_polarisation": {"across c": 1.89, "along c": 1.88}, "birefringence_at_long_wavelengths": 0.01, "birefringence_at_589_nm": 0.011, "abbe_number": 31, "onset_of_direct_absorption_at_1_per_μm_eV": 5.48, "onset_above_band_gap_eV": 0.27, "onset_of_direct_absorption_at_10_per_μm_eV": 5.56, "direct_absorption_at_589_nm_per_μm": 0, "efficiency_of_an_ideal_solar_cell_0.5_μm_thick_by_direct_absorption_percent": 0.0}, "structure": {"cell": {"a": 6.932, "c": 12.756}, "sites": [["Li", "2c", "1/3", "2/3", 0.25], ["Ca", "2b", 0, 0, 0], ["Y", "2d", "2/3", "1/3", 0.25], ["Br", "12i", 0.0074, 0.3499, 0.127]], "relaxed_in": "r²SCAN+rVV10", "starting_structure": "a calculated one from the Alexandria database"}, "ground_state": {"method": "r²SCAN+rVV10", "program": "dft", "energy_above_hull_meV_per_atom": 9, "magnetic_order": "none"}, "notes_on_the_results": {"notes": ["Every transition is moved up by 0.79 eV, which makes the least direct gap 5.35 eV, as in HSE06. The band gap in HSE06 is 5.21 eV, and without phonons nothing is absorbed between the two.", "The transition across r²SCAN+rVV10's least direct gap, at M, is forbidden or nearly so: its Kane energy 2|p|²/m is under 0.01 eV. The first transition at that point whose mean Kane energy is 1 eV or more lies 0.89 eV higher.", "The polarisations' onsets lie close together: their spread, from where one reaches 1 per μm to where all do, is 0.01 eV.", "Up to 12 eV, the mean ε₂, smoothed by 0.1 eV, has peaks of 3.9 at 6.3 eV and 4.8 at 8.7 eV.", "Spin–orbit coupling, which is left out, narrows the band gap by 0.13 eV, but hardly changes the least direct one."]}, "run_times": {"this_property": ["HSE06 single point with band energies (18 atoms, 12 k-points, bands at 2 k-points): 36 s on 16 vCPUs (Intel Xeon).", "r²SCAN+rVV10 single point with independent-particle optics (18 atoms, 48 k-points, 180 bands, k·p interpolation between the k-points): 2.8 min on 4 vCPUs (Intel Xeon).", "r²SCAN+rVV10 single point with independent-particle optics (18 atoms, 48 k-points, 1 k-point for the optics, 72 empty bands): 64 s on 4 vCPUs (Intel Xeon).", "Together these used 25 vCPU-minutes."]}}